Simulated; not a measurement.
{"formula": "Na5PS4Cl2", "space_group": "Amm2", "property": "relaxed structure and formation energy", "method": {"name": "r²SCAN", "program": "dft", "known_error": "On compounds other than oxides and halides in our tests, it missed measured formation enthalpies by 0.06 eV per atom and volumes by 1.6% on average. Its competing phases and elements may have used any of our builds. Put on one zero, their energies agreed within 0.13 meV per atom in nine of ten, but about one magnetic run in fifty ended in another state."}, "notes": ["A learned potential took the relaxation's first steps, and DFT finished it. No distortion of lower symmetry was looked for, except any that an order of spins or orbitals brings, so the crystal may be unstable against one.", "The hull is built from a list of measured and predicted phases of these elements, in the same method. Most of those were relaxed by a learned potential and then loosely by DFT, which in a few left the potential's cell as it was.", "A label such as Na1 counts that element's sites, in the structure's order.", "Our list of phases has no other structure of this formula, so none was compared.", "The gap in r²SCAN is typically 20 to 30% too narrow, by our tests."], "structure": {"cell": {"a": 8.069, "b": 10.643, "c": 6.688}, "sites": [["Na", "2a", 0, 0, 0], ["Na", "8f", 0.2577, 0.1957, 0.4876], ["P", "2b", 0.5, 0, 0.9764], ["S", "4c", 0.2944, 0, 0.7952], ["S", "4e", 0.5, 0.1548, 0.1602], ["Cl", "4d", 0, 0.1997, 0.2314]], "relaxed_in": "r²SCAN", "before_relaxation": {"source": "a calculated one, made by putting other elements into a structure from the Materials Project or the Crystallography Open Database and relaxing it with the learned potential PET-OMat", "space_group": "Amm2", "cell": {"a": 8.094, "b": 10.908, "c": 6.735}, "sites": [["Na", "2a", 0, 0, 0], ["Na", "8f", 0.2588, 0.1935, 0.4871], ["P", "2b", 0.5, 0, 0.9666], ["S", "4c", 0.2937, 0, 0.7862], ["S", "4e", 0.5, 0.1519, 0.1503], ["Cl", "4d", 0, 0.198, 0.23]]}}, "values": {"formation_energy_eV_per_atom": -1.363, "energy_above_hull_meV_per_atom": 40, "cohesive_energy_eV_per_atom": 3.29, "band_gap_eV": 3.13, "gap_is_direct": false, "least_direct_gap_eV": 3.16, "density_g_per_cm3": 2.0, "volume_Å3_per_atom": 23.93, "magnetic_order": "none", "dimensions_of_bonding": 3, "is_polar": true, "nearest_neighbours_Å": {"P–S": 2.05, "Na–Cl": 2.63}, "neighbours": {"Na1": "2 Cl at 2.63 Å and 2 S at 2.74 Å [NaCl₂S₂ tetrahedron, angles 107 to 120°]", "Na2": "2 Cl at 2.69 and 2.87 Å and 4 S (3 at 2.77 to 2.97 and 1 at 3.50 Å)", "P": "4 S (2 at 2.05 and 2 at 2.06 Å)", "S1": "1 P at 2.05 Å and 5 Na (1 at 2.74, 2 at 2.94 and 2 at 3.50 Å)", "S2": "1 P at 2.06 Å and 4 Na (2 at 2.77 and 2 at 2.97 Å)", "Cl": "5 Na (1 at 2.63, 2 at 2.69 and 2 at 2.87 Å)"}, "shortest_distances_of_other_pairs_Å": {"Na–Na": 3.54, "Na–P": 3.78}, "lowest_mixture_of_other_formulas": [{"formula": "Na3PS4", "space_group": "P-42_1c", "share_of_atoms": 0.667, "formation_energy_eV_per_atom": -1.055, "structure_is_from": "the Materials Project"}, {"formula": "NaCl", "space_group": "Fm-3m", "share_of_atoms": 0.333, "formation_energy_eV_per_atom": -2.098, "structure_is_from": "the Materials Project"}], "energy_above_that_mixture_meV_per_atom": 40}, "notes_on_the_results": {"notes": ["Through its 2 S and 2 Cl, Na1 shares edges with 4 Na, and corners with 8 Na (Na–Cl/S–Na 105 to 111°) and 2 P. Through its 4 S and 2 Cl, Na2 shares faces with 2 Na, edges with 3 Na and 1 P, and corners with 10 Na (Na–S/Cl–Na 90 to 158°) and 2 P. Through its 4 S, P shares edges with 4 Na, and corners with 10 Na.", "The formation energy is relative to bcc Na, black P (measured enthalpies usually start from red P or else from white P, which lies higher), orthorhombic S₈ and Cl₂ molecules.", "No moments survive from a start with parallel spins.", "The band gap is indirect, from the zone-boundary point k = (0.5, 1, 0) to the zone-boundary point k = (0, 1, 0). The least direct gap lies at the zone-boundary point k = (0, 1, 0). Here k is in the reciprocal axes of the conventional cell."]}, "run_times": {"relaxation_and_ground_state": ["The learned potential PET-MAD, first guess at the structure, which DFT may not use (12 atoms): 12 s on 4 vCPUs (AMD EPYC).", "r²SCAN single point, 2 runs (12 atoms): 21 s (144 k-points) and 22 s (45 k-points, spin-polarised) on 4 vCPUs (Intel Xeon).", "r²SCAN relaxation (12 atoms, 45 k-points, 6 steps): 25 s on 4 vCPUs (Intel Xeon).", "r²SCAN single point with band energies, 2 runs (12 atoms, 45 k-points): 19 s (bands at 21 k-points) and 34 s (bands at 57 k-points) on 4 vCPUs (Intel Xeon).", "Together these used 8.9 vCPU-minutes."]}}